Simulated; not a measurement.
{"formula": "Ti3Co4Ga", "space_group": "R-3m", "property": "magnetocrystalline anisotropy and orbital moments", "method": {"name": "r²SCAN with spin–orbit coupling, in the projected form, by second variation, summed by tetrahedra", "program": "dft", "known_error": "On 20 ferromagnetic metals in our tests, given their measured structures and orders, it had the measured easy direction for 16 and the anisotropy constant within a factor of two for 10, but another order can reverse its sign. r²SCAN has no unique form for spins that can tilt. On 60 random magnets with small cells, in the DFT code but with smearing, older PAW data and coarser k-meshes, the spin–orbit part in its multicollinear form, which we trust less, differed from the projected form's by a median of 21%, and had the other sign for 6. In the projected form, second variation came within 10% of self-consistent runs for 56 of the 58 of those that had both."}, "notes": ["The anisotropy is for 0 K, and includes the dipolar energy. We haven't tested the orbital moments against measurements.", "An element's sites are numbered as they come in the structure.", "The remaining notes are on the crystal's structure and ground state.", "r²SCAN can give a metal moments that are too large, or that the real one lacks, and can choose the wrong order."], "values": {"anisotropy_constant_MJ_per_m3": -0.0069, "anisotropy_energy_meV_per_magnetic_atom": -0.0011, "easy_plane_at_right_angles_to": "c", "direction_is_clear_of_the_k_point_error": true, "field_that_turns_it_out_of_the_plane_T": 0.05, "spin_magnetisation_T": 0.34, "orbital_moments_μB": {"spins along c": {"Ti1": -0.016, "Ti2": -0.009, "Co1": 0.027, "Co2": 0.04}, "spins along a": {"Ti1": -0.011, "Ti2": -0.011, "Co1": 0.033, "Co2": 0.036}}}, "structure": {"cell": {"a": 4.156, "c": 20.525}, "sites": [["Ti", "3a", 0, 0, 0], ["Ti", "6c", 0, 0, 0.2458], ["Co", "6c", 0, 0, 0.1225], ["Co", "6c", 0, 0, 0.3733], ["Ga", "3b", 0, 0, 0.5]], "relaxed_in": "r²SCAN", "starting_structure": "a calculated one from the Alexandria database"}, "ground_state": {"method": "r²SCAN", "program": "dft", "energy_above_hull_meV_per_atom": 0, "magnetic_order": "ferromagnetic"}, "notes_on_the_results": {"notes": ["Spin–orbit coupling is added to the collinear state by second variation. In r²SCAN the spin moments within atomic spheres are Ti1 −0.36, Ti2 −0.29, Co1 1.12, Co2 1.30 μB. The magnetic atoms are taken to be those of Co1 and Co2.", "The spins lie in the plane at right angles to c. Along c they cost 0.0011 meV per magnetic atom more, so K = −0.0069 MJ/m³, to within about 0.0005 from the k-points and how they are summed.", "In meV per magnetic atom, the energy along a less that along c is made of −0.0018 from spin–orbit coupling in second variation with smearing, +0.0002 from removing the smearing and +0.0005 from the dipolar fields between the atoms (without a sample's shape). Half the change in each element's spin–orbit energy is Ti +0.0008, Co +0.0020, Ga −0.0044. That splits what two elements cause together equally between them, and would add up to the first part if second order were exact.", "Orbital moments are means over a site's atoms, projected on orthogonalised (Löwdin) atomic orbitals, in second variation, and positive where parallel to the atom's spin.", "As a magnet it has no easy axis, and so no magnetic hardness.", "The dipolar part is summed over the spin density of the run without spin–orbit coupling. It leaves out each atom's field on itself, taking an atom to be all the points that lie nearest to it. With touching spheres as the atoms, it would be +0.0006 meV per magnetic atom, in place of +0.0005.", "In its projected form, r²SCAN sees the spin density only along the direction that is being tested, so a tilt of the spins away from that direction has no exchange field.", "The finest k-mesh has 3,136 points. The directions' energies are summed on it by tetrahedra, which have no smearing but converge more slowly with the k-mesh. The density, the spin and orbital moments and the elements' shares have a Gaussian smearing of 0.1 eV. The PAW data and the cutoff, of 561 eV, are the defaults of the DFT code."]}, "run_times": {"this_property": ["r²SCAN single point (8 atoms, 392 k-points, spin-polarised): 12 s on 4 vCPUs (Intel Xeon).", "NumPy and SciPy, dipolar sum over the spin density: 2 s on 4 vCPUs (Intel Xeon).", "r²SCAN single point with force-theorem magnetic anisotropy, continued from the converged state, 2 runs (8 atoms, 392 k-points, spin-polarised): 38 s and 2.1 min (3,136-point k-mesh for the non-self-consistent bands) on 4 vCPUs (Intel Xeon).", "Together these used 12 vCPU-minutes."]}}